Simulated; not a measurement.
{"what": "The passage of one Hf atom through monolayer h-BN with a six-atom hole (one ring) whose 6 rim atoms each carry one H.", "series": ["Metals through monolayer h-BN with a six-atom hole (one ring) whose 6 rim atoms each carry one H (the metal changes)", "Hf through openings in monolayer h-BN (the opening changes)", "Hf through sheets with a six-atom hole (one ring) whose 6 rim atoms each carry one H (the sheet changes)"], "method": "Plane-wave PAW DFT in our DFT code, with a smooth cutoff about 510 eV, Gaussian smearing of 0.01 eV, a dipole correction and a search for lower electronic states at each minimum and top. Structures, and every value that names no other method, are from r²SCAN+rVV10 on Γ alone, at its own lattice constant. The values of HSE06+rVV10, rev-vdW-DF2, RPBE are single points at those structures, and not their own minima or saddles. HSE06's rVV10 has our DFT code's own fitted damping. RPBE has no dispersion. The periodic cell is neutral, with one guest, and the sheet free-standing, with no substrate, metal film or field. Energies are static, with no zero-point or thermal terms, and with collinear spin and no spin–orbit coupling.", "search": "The learned potential PET-MAD-S 1.6 proposed the structures: it dropped the atom on up to ten spots of each face (or of one, where they're alike) and put it at 16 random places in the sheet, all within 3.5 Å of the defect's middle, and relaxed 1 way through, of which 1 had its minima relaxed in DFT. The minima and tops given here were then relaxed in r²SCAN+rVV10, with every atom free and the cell fixed, the tops by a climbing elastic band. The atom was also dropped into the widest channel in r²SCAN+rVV10 itself. The path is the lowest over all those hops, which may be joined through copies by symmetry. Hops that looked far lower than the highest weren't climbed. No path was tried on which the atom stays behind in place of one of the sheet's, so a lower route may exist.", "lab_check": "The barriers are unchecked, as we found no measured one for a metal's passage through a known opening. Against related measurements, mostly on supported sheets or bulk crystals, r²SCAN+rVV10 missed two of our marks. Taking a top under the free atom's energy plus 0.3 eV as passable, it gave 4 of 5 reported outcomes (3 of them inferred with DFT's help), but not the only one that was blocked, Au at bilayer silica. For K on graphene it gave a binding 46% (0.46 eV) stronger, and a height just over 7% lower, than those on graphite, against marks of 25% and 7%. It met our marks on 6 bond lengths in graphene's holes (1.2% off on average; 4 are EXAFS fits of N-doped carbon powders) and on adatoms' sites and magnetism (5 of 6 right, but not Co's site).", "known_errors": "The search can miss a lower path or minimum. A second one, with other random starts and twice the effort, moved 5 of 58 random cases' barriers by over 0.1 eV: one down by 0.4 eV (53%), and four up by 8 to 14%. Another learned potential led DFT to a barrier over 0.1 eV lower in 2 of 27 (by 4 to 5%), and to such a deeper minimum in 1 of 28 (by 7% of its binding). Cells about twice as large moved 10 barriers by 0.05 eV on average (1.5% of their mean, but 45% of the smallest), and their binding energies by up to 7%, though the cases that depend most on the k-mesh weren't among them. In 4 cases VASP, on the same structures, differed by up to 0.02 eV in the barrier (at most 8%) and up to 0.13 eV in the binding energy (29% of that one).", "definitions": "A minimum counts if the guest has pulled none of the sheet's atoms from its place and lies within 4.3 Å of the defect's axis, or else only where no other was found. A landing is the lowest such one that an atom dropped from that side relaxed into, which can lie within the sheet, or at which the proposed paths stopped at over 0.5 Å from the middle on that side, if the way from there has the same top. A barrier is the path's top over that landing, so it leaves out the energy to get away again afterwards. The binding energy is the free atom's and the empty sheet's, less that of the deepest minimum that counts, which needn't lie on the path. A height is over the sheet's middle plane, as that lies about the atom. The solid metal is hcp Hf.", "empty_sheet": {"cell": "B33N33H6", "unstrained_lattice_constant_A": 2.499, "faces_are_alike": true, "widest_straight_channel_radius_to_the_nuclei_A": 1.73, "buckling_A": 0.03, "cell_moment_muB": {"r²SCAN+rVV10": 0.0, "HSE06+rVV10": 0.0, "rev-vdW-DF2": 0.0, "RPBE": 0.0}, "highest_filled_and_lowest_empty_level_from_the_upper_vacuum_eV": {"r²SCAN+rVV10": [-6.09, -1.19], "HSE06+rVV10": [-6.64, -1.07]}, "about": "This is the lowest form that was found from starts near the plain cut. One whose atoms have hopped to other sites could be lower.", "largest_move_as_the_opening_relaxed_A": 0.18}, "free_atom_moment_muB": {"r²SCAN+rVV10": 2.0, "HSE06+rVV10": 2.0, "rev-vdW-DF2": 2.0, "RPBE": 2.0}, "outcome": "A trap lies on the path, out of which the atom has to climb about 1.1 eV in r²SCAN+rVV10, more than the barrier from above. In r²SCAN+rVV10 the cell's moment is 0 μB at the upper landing and 2 at the top, so the barrier assumes that the spin changes freely on the way.", "energies": {"barrier_from_above_eV": {"r²SCAN+rVV10": 0.32, "HSE06+rVV10": 0.44, "rev-vdW-DF2": 0.38, "RPBE": 0.3}, "binding_energy_eV": {"r²SCAN+rVV10": 1.22, "HSE06+rVV10": 1.1, "rev-vdW-DF2": 1.14, "RPBE": 0.51}, "top_over_the_free_atom_eV": {"r²SCAN+rVV10": -0.9, "HSE06+rVV10": -0.66, "rev-vdW-DF2": -0.75, "RPBE": -0.21}, "deepest_minimum_over_the_solid_metal_eV": {"r²SCAN+rVV10": 5.47}, "top_over_the_solid_metal_eV": {"r²SCAN+rVV10": 5.79}, "deepest_minimum_over_an_adatom_on_the_perfect_sheet_eV": {"r²SCAN+rVV10": -0.35, "HSE06+rVV10": -0.32, "rev-vdW-DF2": -0.36, "RPBE": -0.39}, "top_over_an_adatom_on_the_perfect_sheet_eV": {"r²SCAN+rVV10": -0.03, "HSE06+rVV10": 0.12, "rev-vdW-DF2": 0.02, "RPBE": -0.09}}, "agreement": {"barrier_from_above": "The 4 functionals span 0.14 eV (44% of r²SCAN+rVV10's value), and agree on the sign.", "binding_energy": "The 4 functionals span 0.71 eV (58% of r²SCAN+rVV10's value), and agree on the sign.", "top_over_the_free_atom": "The 4 functionals span 0.69 eV (77% of r²SCAN+rVV10's value), and agree on the sign."}, "landing_from_above": {"height_A": 1.38, "nearest_neighbours_A": {"H": [2.0], "B": [2.29], "N": [2.32]}, "guest_hirshfeld_moment_muB": 0.1, "guest_bader_charge_e": 0.73, "largest_move_of_a_sheet_atom_A": 0.87, "cell_moment_muB": {"r²SCAN+rVV10": 0.0, "HSE06+rVV10": 0.0, "rev-vdW-DF2": 0.0, "RPBE": 0.0}, "highest_filled_and_lowest_empty_level_from_the_upper_vacuum_eV": {"r²SCAN+rVV10": [-3.84, -2.53], "HSE06+rVV10": [-4.08, -2.25]}}, "top_of_the_path": {"height_A": -0.57, "nearest_neighbours_A": {"H": [1.96, 2.13], "N": [2.3], "B": [2.41, 2.75]}, "guest_hirshfeld_moment_muB": 1.37, "guest_bader_charge_e": 1.14, "largest_move_of_a_sheet_atom_A": 1.21, "cell_moment_muB": {"r²SCAN+rVV10": 2.0, "HSE06+rVV10": 2.0, "rev-vdW-DF2": 2.0, "RPBE": 2.0}, "highest_filled_and_lowest_empty_level_from_the_upper_vacuum_eV": {"r²SCAN+rVV10": [-3.67, -2.73], "HSE06+rVV10": [-3.98, -2.45]}, "energy_of_bending_the_sheet_alone_eV": 2.89}, "lower_minimum_with_an_atom_of_the_sheet_out_of_its_place": {"under_the_deepest_that_counts_eV": 0.77, "height_A": 0.5, "from_the_axis_A": 0.66, "nearest_neighbours_A": {"H": [1.85, 1.86], "N": [2.34], "B": [2.57, 2.57]}, "sheet_bonds_opened": ["B–H from 1.20 to 3.21 Å", "B–H from 1.20 to 3.54 Å"]}, "path": {"about": "From above to below, in r²SCAN+rVV10. Energies count from the landing from above, and the images' include the smearing's entropy.", "steps": [{"minimum_eV": 0.0, "height_A": 1.38, "nearest_neighbours_A": {"H": [2.0], "B": [2.29], "N": [2.32]}}, {"hop": "climbed", "top_eV": 0.26, "images_height_A": [1.38, 1.09, 1.17, 0.69, 0.22], "images_eV": [0.0, 0.26, 0.06, 0.21, 0.15], "images_cell_moment_muB": [0.0, 0.0, 0.0, 2.0, 2.0], "its_dips_relaxed": [{"minimum_eV": 0.0, "height_A": 1.38, "nearest_neighbours_A": {"H": [2.0], "B": [2.29], "N": [2.32]}}]}, {"minimum_eV": 0.15, "height_A": 0.22, "nearest_neighbours_A": {"H": [1.88, 2.17, 2.17, 2.24, 2.24], "B": [2.27]}}, {"hop": "climbed", "top_eV": 0.29, "images_height_A": [0.22, 0.21, 0.35, 0.26, 0.19], "images_eV": [0.15, -0.37, -0.13, 0.29, 0.15], "images_cell_moment_muB": [2.0, 2.0, 2.0, 2.0, 2.0], "its_dips_relaxed": [{"minimum_eV": -0.77, "height_A": 0.5, "nearest_neighbours_A": {"H": [1.85, 1.86], "N": [2.34], "B": [2.57, 2.57]}}]}, {"minimum_eV": 0.15, "height_A": 0.19, "nearest_neighbours_A": {"H": [1.94, 2.06], "N": [2.24], "B": [2.37, 2.71]}}, {"hop": "climbed", "top_eV": 0.32, "images_height_A": [0.19, -0.57, -0.54, -0.25, -0.32, -0.22], "images_eV": [0.15, 0.32, 0.18, -0.28, -0.22, 0.15], "images_cell_moment_muB": [2.0, 2.0, 2.0, 2.0, 2.0, 2.0], "its_dips_relaxed": [{"minimum_eV": -0.38, "height_A": -0.19, "nearest_neighbours_A": {"H": [1.86, 2.02, 2.26], "N": [2.41], "B": [2.49, 2.76]}}]}, {"minimum_eV": 0.15, "height_A": -0.22, "nearest_neighbours_A": {"H": [1.88, 2.17, 2.17, 2.24, 2.24], "B": [2.27]}}, {"hop": "a copy of another by symmetry", "top_eV": 0.26, "images_height_A": [-0.22, -0.69, -1.17, -1.09, -1.38], "images_eV": [0.15, 0.21, 0.06, 0.26, 0.0], "images_cell_moment_muB": [2.0, 2.0, 0.0, 0.0, 0.0], "its_dips_relaxed": [{"minimum_eV": 0.0, "height_A": -1.38, "nearest_neighbours_A": {"H": [2.0], "B": [2.29], "N": [2.32]}}]}, {"minimum_eV": 0.0, "height_A": -1.38, "nearest_neighbours_A": {"H": [2.0], "B": [2.29], "N": [2.32]}}], "crosses_this_far_from_the_axis_A": 0.7}, "structures": {"about": "Cartesian positions in Å, from r²SCAN+rVV10, of the guest and of 24 of the sheet's atoms about its way.", "cell": [[14.996, 0.0, 0.0], [-7.498, 12.987, 0.0], [0.0, 0.0, 14.0]], "empty": ["B -1.25 3.62 0.00", "N 0.00 2.95 0.00", "B 2.51 -2.89 0.01", "N 2.56 -1.48 0.01", "B 2.53 1.46 0.01", "N 3.75 0.73 0.01", "B 1.25 3.62 0.00", "N 2.51 2.89 0.01", "B 3.76 -0.72 0.01", "N -3.75 0.73 -0.01", "B -2.51 -2.89 -0.01", "N -1.25 -3.62 -0.01", "B -3.76 -0.72 -0.01", "N -2.56 -1.48 -0.02", "B -2.53 1.46 -0.01", "N -2.51 2.89 0.00", "B 0.00 -2.92 0.00", "N 1.25 -3.62 0.00", "H 0.00 -1.73 -0.01", "H -1.69 -0.97 -0.02", "H -1.50 0.86 -0.01", "H 0.00 1.95 0.01", "H 1.50 0.86 0.01", "H 1.69 -0.97 0.02"], "landing_from_above": ["Hf 1.31 -0.21 1.38", "B -1.26 3.62 0.02", "N -0.01 2.95 0.06", "B 2.51 -2.92 -0.10", "N 2.53 -1.45 -0.16", "B 2.47 1.42 0.27", "N 3.76 0.71 0.01", "B 1.25 3.61 0.10", "N 2.49 2.88 0.14", "B 3.81 -0.71 -0.10", "N -3.76 0.74 -0.06", "B -2.50 -2.88 0.02", "N -1.24 -3.60 0.02", "B -3.76 -0.72 -0.02", "N -2.55 -1.46 0.01", "B -2.54 1.47 -0.14", "N -2.51 2.89 -0.04", "B 0.01 -2.91 -0.06", "N 1.26 -3.61 -0.08", "H 0.02 -1.70 -0.17", "H -1.68 -0.94 0.02", "H -1.51 0.88 -0.32", "H -0.02 1.94 0.02", "H 1.45 0.80 -0.34", "H 1.86 -1.05 -0.83"], "top_of_the_path": ["Hf 0.67 -0.30 -0.51", "B -1.26 3.63 -0.33", "N -0.01 3.00 -0.52", "B 2.51 -2.92 0.22", "N 2.51 -1.44 0.29", "B 2.40 1.34 -0.18", "N 3.74 0.70 -0.01", "B 1.26 3.62 -0.32", "N 2.47 2.84 -0.23", "B 3.79 -0.70 0.10", "N -3.75 0.73 -0.03", "B -2.50 -2.89 0.16", "N -1.24 -3.58 0.17", "B -3.76 -0.72 0.07", "N -2.57 -1.47 0.26", "B -2.54 1.47 -0.16", "N -2.51 2.89 -0.25", "B 0.02 -2.86 0.26", "N 1.27 -3.61 0.25", "H 0.02 -1.76 0.90", "H -1.73 -0.98 0.52", "H -1.48 0.86 -0.19", "H 0.03 2.04 -0.83", "H 1.50 0.88 0.82", "H 2.05 -1.09 1.16"]}, "run_times": ["relaxation with r²SCAN+rVV10 in our DFT code (2 atoms): 4 s on 8 vCPUs (AMD EPYC).", "starting structures, relaxed by the learned potential PET-MAD-S 1.6 (72 atoms): 82 s on 4 vCPUs (AMD EPYC).", "r²SCAN+rVV10 relaxations in our DFT code, with searches for lower electronic states, 13 runs (72 to 73 atoms): 33 to 1,338 s each on 16 vCPUs (AMD EPYC, Intel Xeon).", "a search for resting places and paths, by the learned potential PET-MAD-S 1.6 (73 atoms): 566 s on 8 vCPUs (AMD EPYC).", "r²SCAN+rVV10 climbing elastic band in our DFT code, with a search for lower electronic states at its top, 4 runs (73 atoms): 866 to 4,018 s each on 16 vCPUs (AMD EPYC, Intel Xeon).", "single points in our DFT code, with searches for lower electronic states, by r²SCAN+rVV10, rev-vdW-DF2, RPBE, 4 runs (1 to 73 atoms): 52 to 528 s each on 16 vCPUs (AMD EPYC, Intel Xeon).", "HSE06+rVV10 single point in our DFT code, started from r²SCAN+rVV10's, with searches for lower electronic states, 2 runs (73 atoms): 27 to 32 s each on one H100.", "single points in our DFT code, with searches for lower electronic states, by r²SCAN+rVV10 (72 atoms): 128 s on 16 vCPUs (Intel Xeon).", "HSE06+rVV10 single point in our DFT code, started from r²SCAN+rVV10's, with searches for lower electronic states, 2 runs (1 to 72 atoms): 15 to 22 s each on one H200.", "r²SCAN+rVV10 relaxation of the solid metal in our DFT code (2 atoms): 15 s on 8 vCPUs (AMD EPYC)."]}